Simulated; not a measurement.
{"formula": "Co5Si3", "space_group": "P6_3/mcm", "property": "electric field gradients and quadrupole couplings", "method": {"name": "r²SCAN", "program": "dft", "known_error": "In our tests on 74 crystals, none a known magnet or with a U, 83 quadrupole couplings lay typically 10% from the measured ones, but small ones can be far off, and in four salts with nearly degenerate d orbitals Fe's Mössbauer splittings were mostly 1.6 to 3 times too large."}, "notes": ["The gradients are for atoms at rest. Vzz is the tensor's principal value of largest size. A coupling is the size of eQVzz/h, for the isotope's tabulated quadrupole moment Q (Stone, IAEA, INDC(NDS)-0833, 2021). A site's number counts its element's sites in the structure's order.", "The gradients are those of the magnetic state, whose order, uneven filling of the orbitals or slight distortion can give a site a gradient or an asymmetry that the structure's symmetry forbids. Where it makes a site's atoms differ, the largest is given. An NQR line leaves out the hyperfine field of that order, which would split it.", "The remaining notes are on the crystal's structure and ground state.", "r²SCAN puts the magnetic metals Cr, Fe and Co too low in energy beside many of their compounds, so one that has been made can seem unstable, most of all where that element is among its competing phases.", "r²SCAN can give a metal moments that are too large, or that the real one lacks, and can choose the wrong order."], "caution": "Some of these results are doubtful; see the notes after them.", "values": {"sites": {"Co1": {"Vzz_1e21_V_per_m2": -4.87, "asymmetry": 0.0, "Vzz_axis": "along c (towards a neighbouring Co)", "isotope": "59Co", "quadrupole_coupling_size_MHz": 49.5, "highest_NQR_line_MHz": 10.6}, "Co2": {"Vzz_1e21_V_per_m2": -3.04, "asymmetry": 0.06, "Vzz_axis": "along c", "isotope": "59Co", "quadrupole_coupling_size_MHz": 30.9, "highest_NQR_line_MHz": 6.61}, "Si": {"Vzz_1e21_V_per_m2": 3.36, "asymmetry": 0.18}}}, "structure": {"cell": {"a": 6.606, "c": 4.627}, "sites": [["Co", "4d", "1/3", "2/3", 0], ["Co", "6g", 0.2548, 0, 0.25], ["Si", "6g", 0.6092, 0, 0.25]], "relaxed_in": "r²SCAN", "starting_structure": "a calculated one from the Alexandria database"}, "ground_state": {"method": "r²SCAN", "program": "dft", "energy_above_hull_meV_per_atom": 47, "magnetic_order": "ferromagnetic"}, "notes_on_the_results": {"notes": ["By Löwdin's projections, Co1's d orbitals hold 7.97 electrons, and dxy + dx²−y² − (dxz + dyz)/2 − dz² is +0.02, with z along the axis of Vzz; Co2's d orbitals hold 7.98 electrons, and dxy + dx²−y² − (dxz + dyz)/2 − dz² is −0.14, with z along the axis of Vzz. These counts move charge from anions to cations, so they compare only between sites with like neighbours, and to about 0.03 electron. A positive imbalance makes Vzz more positive, but uneven p orbitals, which aren't counted, often outweigh it.", "At Si, a coarser mesh of k-points may change the gradient by up to a quarter, or by 0.04 × 10²¹ V/m² where it is small.", "The remaining notes are on the crystal's structure and ground state.", "Another structure of this formula, one built by analogy in space group Pbam, lies 41 meV per atom below the crystal."]}, "run_times": {"this_property": ["r²SCAN single point with electric field gradients, 2 runs (16 atoms, spin-polarised): 37 s (704 k-points) and 68 s (1,400 k-points) on 16 vCPUs (AMD EPYC).", "r²SCAN single point (16 atoms, 704 k-points, spin-polarised): 48 s on 16 vCPUs (AMD EPYC).", "Together these used 41 vCPU-minutes."]}}